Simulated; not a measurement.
{"film": "amorphous In–Zn oxide (In:Zn = 1:5)", "defect": "one added H", "method": "Plane-wave PAW DFT in VASP 6.6.1, with the potentials In_d, Ga_d_GW, Zn, O and H, at 450 eV, in a periodic amorphous cell of about 72 metal atoms, made self-consistent at the one k-point (¼, ¼, ¼). Each run begins with a rough one in PBEsol, which in a charged cell gives a BRMIX warning, as it starts from neutral atoms. Every run is a single point at a structure that r²SCAN relaxed in our DFT code, in a cell that a learned potential had quenched. A defect's structure is a minimum from a search about one site. It needn't be the lowest there, nor its charge the stable one. The cell has one defect for about 100 O, and a uniform background cancels any charge. Its O are matched to the perfect film's by the least movement, which also names any vacant site, and a distance from the defect is from the nearest of that site and its H. r²SCAN and LAK are meta-GGAs, and HSE06 is a screened hybrid. A shift is a core electron's binding energy, as XPS sees it, less its element's mean in the perfect cell. An initial-state shift has no hole, and is that of the depth of r²SCAN's 1s level, for the metals too. A shift with the hole comes from the cost in total energy of taking an electron from one atom's O 1s, In 3d, Ga 2p or Zn 2p shell and out of the cell, while the valence electrons relax, without spin, and the atoms and the other core electrons are held. That cost less the 1s level's depth is set against its mean over eight O, or two atoms of that metal, drawn at random from the perfect cell, and the difference is added to the initial-state shift. A defect's cell is aligned with the perfect one on the levels of the half of the atoms that lie furthest from the defect. The atoms described are any hydroxyl's O, the nearest metal to any H on metal and, where electrons are trapped, the nearby metal or pair of metals whose spheres gain most s electrons in r²SCAN. Beside an H, those must also match the metals that hold the electrons in our DFT code. If that leaves no O or no metal, the most changed one is added, which is that within 4 Å whose 1s level the defect moves most, up or down. In, Ga and Zn count as bonded to O within 2.65, 2.35 and 2.5 Å, and to H within 2.45, 2.2 and 2.25, and H to O within 1.3.", "film's_making": "The film is modelled by 6 cubic, periodic and stoichiometric cells of 150 atoms, with no surface and no hydrogen of their own. A learned potential cooled each from a melt, at 30 K/ps from 1,900 to 700 K, at no pressure. Most compositions were cooled more slowly, but those like this one then tend to crystallise. 2 more of this film's cells were dropped for beginning to crystallise. r²SCAN relaxed the cells to zero pressure, though a cube keeps a shear stress of about 1 GPa, and aged them: it put a vacancy (neutral, and +2) or a proton at each O, or a hydride beside each metal atom, relaxed, undid that and relaxed again, and kept any form that was over 0.04 eV lower with no O–O or metal–metal bond. A wider search can still find lower ones. A sputtered or ALD film isn't made so, and its structure may differ.", "known_errors": "An initial-state shift can have the wrong sign beside a defect: in our first 450 or so defects, r²SCAN's hole added 0.4 to 1.0 eV at a hydroxyl, and took 0.3 to 1.0 eV from a metal with trapped electrons, 0.2 ± 0.1 from a hydride's metal and 0.1 ± 0.2 from an O beside a vacancy. Beside a charged defect that was alone, with no free carriers, the shifts would be roughly 0.2 eV higher for each positive charge and lower for each negative one, which can be 100% of them, and that isn't added. The few drawn atoms leave the zero of the shifts with a hole unsure by about 0.04 eV, or 8% of a shift of 0.5 eV. In five defects' cells, a cutoff of 600 eV or four k-points moved r²SCAN's shifts by at most 0.01 eV, or 2% of their mean size. Between gases, such shifts were within about 5% of those of PySCF with all electrons, though each metal had only two or three gases. No larger cell was tried, and no second code has repeated a film.", "lab_check": "Against hydroxyls' measured O 1s shifts in eight crystalline hydroxides and oxyhydroxides, r²SCAN's were 14% (0.16 eV) off on average, mostly too small, which passes our bar of 25%. LAK's and HSE06's were 12% off. In amorphous InGaZnO₄, ZnGa₂O₄ and ZnAl₂O₄, seven separations of O 1s from a metal's line, less the same in that metal's own oxide, were 92% (0.23 eV) off in r²SCAN, which misses that bar, though the sources themselves scatter by 0.1 to 0.3 eV. The shifts of metal–metal bonds in GaSe and InSe had the right sign and were 33% too small, but are too few for a test. No shift at a vacancy or a hydride was checked.", "series": "XPS shifts: added H atoms in amorphous In–Zn oxide (In:Zn = 1:5)", "cell": {"name": "cell 1, site 129", "atoms_with_no_defect": "In12 Zn60 O78", "side_Å": 12.31, "film's_density_g/cm³": 5.92}, "charge": "+1", "hydrogen_is": "a hydroxyl", "atoms_within_4_Å_of_the_defect_or_described_below,_by_their_numbers_in_this_cell,_xyz_in_Å": "H 150: 0.00 0.00 0.00; O 117: -0.53 0.66 0.49; O 129: 1.28 -0.63 -1.30; Zn 39: 0.55 1.29 2.03; Zn 20: -0.24 -0.03 -2.51; Zn 30: -1.00 2.18 -0.85; Zn 66: -2.33 0.01 1.09; Zn 46: 2.69 0.28 0.00; O 75: -1.95 0.86 -1.94; Zn 67: 1.04 -2.56 -0.89; O 87: 2.30 1.65 1.30; O 102: 0.86 -0.33 3.02; O 96: -2.51 -1.95 1.22; O 91: 1.00 -3.11 1.06; Zn 19: -1.01 -3.11 1.09; Zn 21: 1.89 -1.88 2.25; O 103: -0.74 -3.28 -1.01; O 81: 3.37 -1.35 1.00; O 108: -1.65 3.37 0.54; O 114: -3.66 1.27 0.50; O 124: -1.33 -1.45 -3.38; O 126: 0.08 3.46 -1.90; Zn 56: 2.98 -1.19 -2.32", "atoms": [{"line": "O 1s of atom 117", "is": "a hydroxyl's O", "neighbours_(and_how_many_O_each_metal_has)": "Zn at 1.99 Å (4 O), Zn at 2.00 Å (4 O), Zn at 2.08 Å (4 O); H at 0.977 Å", "from_the_defect_Å": 0.98, "in_the_perfect_film": "Zn at 1.89 Å (4 O), Zn at 1.91 Å (4 O), Zn at 1.93 Å (4 O)", "moved_from_there_Å": 0.1, "initial-state_shift_in_r²SCAN_eV": 1.17, "of_which_the_change_from_the_perfect_film_eV": 1.91, "shift_with_the_hole_eV": {"r²SCAN": 1.94, "LAK": 2.08, "HSE06": 2.0}}, {"line": "Zn 2p of atom 39", "is": "the most changed metal within 4 Å", "neighbours": "O at 1.92, 1.93, 1.93 and 1.99 Å; nearest metal Zn at 3.12 Å", "from_the_defect_Å": 2.47, "in_the_perfect_film": "O at 1.89, 1.96, 1.97 and 1.98 Å; nearest metal Zn at 3.01 Å", "moved_from_there_Å": 0.17, "initial-state_shift_in_r²SCAN_eV": -0.14, "of_which_the_change_from_the_perfect_film_eV": 0.46, "shift_with_the_hole_eV": {"r²SCAN": -0.07, "LAK": -0.08, "HSE06": -0.05}}], "other_atoms_within_4_Å": {"columns": "the atom (and its neighbours), its distance from the defect in Å, its initial-state shift in r²SCAN, and the change in that from the perfect film, in eV", "rows": ["O 129 (Zn4) 1.93 0.56 0.23", "Zn 20 (4 O) 2.52 0.24 0.17", "Zn 30 (4 O) 2.55 0.30 0.42", "Zn 66 (4 O) 2.57 0.01 0.43", "Zn 46 (4 O) 2.70 0.59 0.16", "O 75 (InZn3) 2.88 -0.29 0.27", "Zn 67 (4 O) 2.90 0.30 0.02", "O 87 (InZn2) 3.12 -0.06 0.18", "O 102 (InZn3) 3.16 0.24 0.10", "O 96 (InZn3) 3.41 0.31 0.13", "O 91 (InZn3) 3.43 0.21 0.01", "Zn 19 (4 O) 3.45 0.22 0.04", "Zn 21 (4 O) 3.49 0.24 0.03", "O 103 (Zn4) 3.51 0.09 0.03", "O 81 (InZn3) 3.76 0.45 0.12", "O 108 (Zn4) 3.79 -0.03 0.15", "O 114 (Zn4) 3.91 -0.10 0.17", "O 124 (InZn3) 3.91 0.12 0.11", "O 126 (InZn3) 3.95 0.54 0.09", "Zn 56 (5 O) 3.96 0.33 0.17"]}, "initial-state_shifts_in_r²SCAN_of_the_cell's_77_O_other_than_a_hydroxyl's": {"mean_change_from_the_perfect_film_of_the_12_within_4_Å_eV": 0.13, "greatest_eV": {"here": 1.01, "at_the_same_sites_in_the_perfect_film": 1.0}, "number_over_+0.8_eV": {"here": 1, "at_the_same_sites_in_the_perfect_film": 1}}, "rough_addition_to_the_shifts_beside_the_defect_if_it_were_alone,_with_no_background_or_free_carriers,_as_a_point_charge_in_the_film's_calculated_static_permittivity_eV": 0.22, "mean_seconds_for_one_hole_on_16_vCPUs,_with_the_last_two_starting_from_r²SCAN's_orbitals": {"the start in PBEsol": 147, "r²SCAN": 238, "LAK": 426, "HSE06": 1664}, "run_times": ["r²SCAN ground state, with core levels and field gradients, in VASP, 2 runs (150 to 151 atoms): 423 to 479 s each on 16 vCPUs (AMD EPYC).", "single points with a core hole in r²SCAN, then LAK, then HSE06, in VASP, 2 runs (151 atoms): 2,270 to 2,683 s each on 16 vCPUs (AMD EPYC, Intel Xeon).", "LAK ground state, with core levels and field gradients, in VASP (151 atoms): 538 s on 16 vCPUs (AMD EPYC).", "HSE06 ground state, with core levels and field gradients, in VASP (151 atoms): 2,210 s on 16 vCPUs (AMD EPYC)."]}